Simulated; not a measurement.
{"formula": "ZnGa6Sn2", "space_group": "C2/m", "property": "optical response and colour of a metal", "method": {"name": "r²SCAN", "program": "dft", "known_error": "In our tests on 21 metals, its reflectance near 633 nm missed the measured one by 4 percentage points in the median, but by 19 to 28 in copper, TiN and AuAl₂, and in an earlier test by 38 in VN."}, "notes": ["The spectrum is that of independent particles, without local fields or spin–orbit coupling. The free electrons' damping isn't calculated, but taken as 0.1 eV. The transitions between bands are smeared by 0.1 eV, and their lifetimes, which would smooth peaks and dips, are left out.", "A reflectance is a flat surface's at normal incidence, and the colour is that of its mirror reflection in daylight. They and ε are means over polarisations. The film is free-standing and has that mean ε, and the sunlight is AM1.5G. The sphere is far smaller than the wavelength, and a value for a range is a mean over photon energy.", "The lowest plasmon is taken as the first energy at which ε₁ rises through zero with an ε₂ under 2, or under 5 if that zero is sharp. The strongest peak of energy loss can lie far higher. Over 8 eV ε₁ often grazes zero, so the plasmon can be many eV wide, and another zero could have counted. Its energy hasn't been tested against measurement.", "The remaining notes are on the crystal's structure and ground state.", "r²SCAN puts grey tin, the reference for Sn, about 0.1 eV per atom too far below white tin, the metal (against the real difference in Mehl et al., arXiv:2010.07168). So a metal's formation energy can be about 0.1 eV too high for each Sn atom, as our fit to measured intermetallics also finds, with a wide scatter. That changes its energy above the hull only where elemental Sn is a competing phase."], "values": {"unscreened_plasma_energy_of_free_electrons_eV": 6.82, "least_unscreened_plasma_energy_over_polarisations_eV": 6.09, "polarisation_of_plasmon_and_onset": "in the direction in which the crystal conducts best", "lowest_plasmon_eV": 13.44, "interband_onset_eV": null, "reflectance_percent": {"450 nm": 77, "550 nm": 77, "633 nm": 79, "650 nm": 79}, "permittivity_at_633_nm": {"ε1": -27, "ε2": 28}, "interband_ε2": {"0.5 eV": 156, "0.75 eV": 95, "1 eV": 64, "1.25 eV": 52, "1.5 eV": 41, "2 eV": 26, "3 eV": 13, "5 eV": 2.9}, "plasmonic_quality_−ε1/ε2_at_633_nm": 0.98, "colour_CIELAB": {"L*": 91, "a*": 1, "b*": 0, "C*": 1}, "sunlight_absorbed_by_an_opaque_piece_percent": 20, "daylight_through_a_10_nm_film_percent": 13, "width_of_hyperbolic_range_eV": 0.0, "absorption_of_a_small_sphere_in_water_um2_per_um3": {"400 to 700 nm": 7.4, "700 to 1350 nm": 2.0}, "mean_interband_ε2_from_800_to_2500_nm": 75}, "structure": {"cell": {"a": 13.092, "b": 6.931, "c": 4.369, "beta": 100.09}, "sites": [["Zn", "2a", 0, 0, 0], ["Ga", "4h", 0, 0.215, 0.5], ["Ga", "8j", 0.1585, 0.2237, 0.094], ["Sn", "4i", 0.3367, 0, 0.4227]], "relaxed_in": "r²SCAN", "starting_structure": "a calculated one from the Alexandria database"}, "ground_state": {"method": "r²SCAN", "program": "dft", "energy_above_hull_meV_per_atom": 136, "magnetic_order": "none"}, "notes_on_the_results": {"notes": ["The free electrons' plasma energy is 6.82 eV (7.2 along b, 7.1 at 45° from c and 6.1 at 35° from a). The plasmon is given for light polarised in the direction in which the crystal conducts best. With the transitions between bands, the lowest plasmon lies at 13.44 eV, where that polarisation's ε₁ rises through zero and ε₂, with the free electrons' part, is 0.19.", "For light polarised in the direction in which the crystal conducts best, the ε₂ of the transitions between bands is already over 1 at 0.3 eV, the lowest energy that is looked at, so no onset is given. A clear window, in which it stays under 1 just above the plasmon, is looked for only where the plasmon lies under 5 eV.", "At 633 nm, by axis, ε is −33 + 22i along b, −30 + 27i at 45° from c and −19 + 33i at 35° from a. Depending on the polarisation, the reflectance runs from 73 to 83%, a contrast of 10 points.", "The absorption of a small sphere of it in water has no strong, clear peak between 0.5 and 5 eV, but rises to 66 μm² per μm³ by 5 eV. The sphere's plasmon needs ε₁ near −3.5 and a small ε₂."]}, "run_times": {"this_property": ["r²SCAN single point with independent-particle optics (9 atoms, 360 k-points, 180-point k-mesh for the optics, 116 bands, k·p interpolation between the k-points): 32 s on 16 vCPUs (AMD EPYC)."]}}